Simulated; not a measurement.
{"formula": "La4ScAg5", "space_group": "P4/mmm", "property": "Bader charges", "method": {"name": "r²SCAN, with Bader's analysis of the density", "program": "our DFT code", "known_error": "In our tests on over 100 crystals, our DFT code's and VASP's mean charges of an element differed by 0.01 e in the median, and by about 0.3 e at most, in perchlorates, where our DFT code's match a calculation with all the electrons."}, "notes": ["Sites are numbered by element in the order of the structure's list, and are given only where an element's atoms differ by 0.05 e or more.", "A Bader charge is not an oxidation state: in a salt it's usually smaller, and in an alloy it also counts how the atoms share the space.", "Our own script averages the atoms' charges, and gives any maximum of the density on a bond between two like atoms of a non-metal or metalloid to those atoms.", "Electrons between the atoms, as in an electride, count as an atom's unless the density has a maximum there."], "structure": {"cell": {"a": 3.691, "c": 19.095}, "sites": [["La", "2g", 0, 0, 0.1871], ["La", "2g", 0, 0, 0.3959], ["Sc", "1a", 0, 0, 0], ["Ag", "1d", 0.5, 0.5, 0.5], ["Ag", "2h", 0.5, 0.5, 0.0773], ["Ag", "2h", 0.5, 0.5, 0.2921]], "relaxed_in": "r²SCAN", "starting_structure": "a calculated one from the Alexandria database"}, "values": {"mean_charges_e": {"La": 1.28, "Sc": 1.51, "Ag": -1.32}, "charges_of_unlike_sites_e": {"Ag1": -1.29, "Ag2": -1.38, "Ag3": -1.29}, "mean_basin_volumes_Å3": {"La": 24.8, "Sc": 13.1, "Ag": 29.6}}, "ground_state": {"method": "r²SCAN", "program": "our DFT code", "energy_above_hull_meV_per_atom": 28, "magnetic_order": "none"}, "run_times": {"this_property": ["Our DFT code, r²SCAN single point with Bader charges (10 atoms, 392 k-points, spin-polarised): 53 s on 16 vCPUs (AMD EPYC)."]}}